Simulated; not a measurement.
{"material": "amorphous N₅₅Si₄₅ at 2.986 g/cm³", "family": "covalent amorphous films", "design": {"base": "Si", "second": "N", "second_percent": 55, "third": null, "third_percent": 0, "fourth": null, "fourth_percent": 0, "packing": 99}, "nominal_atomic_percent": {"N": 55.0, "Si": 45.0}, "method": "One cell of this glass, which learned potentials quenched from the melt and DFT then relaxed. One cell's values scatter about the glass's. Springs hindered gas molecules from forming while it was hot, and where there is Si they also hinder any O from bonding to C or H. The density is an input. So fast a quench leaves far more dangling bonds than a real film has, and the composition may really crystallise or unmix. VASP then calculated the cells in r²SCAN+rVV10 at one k-point, without spin. A cell counts as relaxed if no force is over 0.15 eV/Å. A learned potential proposes how the ions follow a strain or a field, and directions in which it slides are pinned. That can leave one cell's modulus a fifth too high. The moduli are Voigt's averages, an upper bound. Neighbours are counted within 0.4 Å of the sum of their covalent radii but not across four-membered rings, and their means are over the atoms other than hydrogen. The mean bond length averages each kind of bond's median, and leaves out bonds to hydrogen. The formation energy is from the elements' crystals and molecules, whose runs had their own cutoff and k-meshes, with no correction. The electrons' responses are plain r²SCAN's. The spectrum is of independent electrons on a finer mesh, with the empty bands raised by HSE06's shift. The index is at 633 nm, from ε∞ in a finite field, with that spectrum's dispersion. A defect's absorption can pull a cell's index below √ε∞.", "check_against_measurements": {"summary": "Against measurements on deposited films, at their measured densities, this method's mean error, and its root-mean-square error in a change, were: Young's modulus 15% high and 31% (9 cases, and 4 with no value); index 31% high and 76% (10 cases, and 7 with no value); dielectric constant κ 4% low and 23% (13 cases, and 1 with no value). Over amorphous materials of all sorts, they were 1% high and 2% for 50 bond lengths, and 1% high and 13% for 53 coordination numbers. The index did no better than predicting no change. No formation energy or thermal conductivity was compared.", "properties": {"Young's modulus": {"bar": "missed, with an error in a change of 31%, against a bar of 22% and 143% for predicting no change", "least_change_taken_as_resolved": "37%"}, "dielectric constant κ": {"bar": "missed, with an error in a change of 23%, against a bar of 15% and 40% for predicting no change", "least_change_taken_as_resolved": "27%"}, "mean bond length": {"bar": "missed, with an error in a change of 2.7% among films, against a bar of 2% and 22% for predicting no change", "least_change_taken_as_resolved": "4%"}, "mean coordination number": {"bar": "missed, with an error in a change of 13% (15% among films), against a bar of 10% and 69% for predicting no change", "least_change_taken_as_resolved": "17%"}}, "failed": {"refractive index": "an error in a change of 76%, against a bar of 3.5% and 18% for predicting no change"}}, "atoms_in_the_cell": {"N": 56, "Si": 46}, "density_g_per_cm3": 2.986, "youngs_modulus_gpa": 262.286, "mean_coordination": 3.451, "mean_bond_length_angstrom": 1.787, "formation_energy_ev_per_atom": -0.963, "pressure_gpa": -6.15, "bulk_modulus_gpa": 150.625, "shear_modulus_gpa": 108.402, "failures": [], "structure_from_the_learned_potential": {"cubic_cell_side_angstrom": 10.491, "positions_angstrom": {"N": [[1.657, 1.306, 6.432], [1.009, 6.236, 1.263], [6.019, 8.46, 4.474], [7.369, 1.89, 4.185], [7.218, 7.588, 9.316], [6.484, 1.144, 1.157], [0.121, 0.635, 8.985], [10.191, 8.683, 2.03], [5.53, 9.277, 7.871], [1.036, 10.196, 3.931], [4.993, 0.578, 3.476], [2.3, 7.228, 8.203], [8.029, 3.321, 2.113], [3.823, 6.964, 5.214], [0.001, 3.692, 1.875], [7.277, 0.846, 8.698], [8.268, 5.116, 8.028], [5.551, 5.684, 8.805], [4.643, 1.497, 7.435], [2.821, 9.991, 8.4], [7.067, 10.388, 5.837], [4.339, 8.321, 10.271], [7.151, 2.831, 6.928], [8.452, 4.271, 4.962], [3.488, 5.853, 2.57], [1.253, 7.389, 4.217], [7.798, 10.048, 2.926], [4.828, 3.154, 2.362], [9.099, 2.804, 9.737], [3.592, 8.597, 2.965], [0.752, 9.522, 6.6], [2.572, 3.322, 7.949], [8.6, 9.102, 7.738], [9.191, 1.259, 6.713], [8.837, 5.876, 2.68], [3.518, 4.668, 10.394], [6.029, 5.247, 1.167], [5.851, 3.17, 9.767], [10.262, 7.086, 6.883], [1.389, 2.743, 10.427], [3.582, 2.753, 5.024], [5.97, 5.574, 3.888], [2.22, 1.821, 2.53], [8.867, 5.254, 0.328], [10.239, 7.762, 9.663], [8.454, 9.743, 0.118], [1.706, 5.398, 6.259], [3.566, 9.917, 5.626], [10.048, 1.061, 1.548], [9.201, 8.668, 4.835], [2.039, 8.536, 0.338], [10.252, 3.527, 6.847], [3.825, 1.816, 0.051], [0.426, 5.14, 8.846], [6.278, 6.352, 6.54], [10.193, 2.177, 4.233]], "Si": [[1.861, 10.245, 5.461], [5.059, 4.977, 2.659], [0.847, 1.088, 0.013], [1.156, 4.305, 7.511], [7.096, 9.901, 7.461], [4.207, 10.277, 7.314], [2.544, 5.262, 1.287], [9.756, 8.673, 6.517], [2.864, 0.706, 0.972], [5.626, 6.788, 4.971], [6.068, 2.283, 8.223], [3.08, 6.389, 6.726], [6.914, 0.038, 10.362], [0.64, 1.205, 3.143], [9.306, 4.56, 9.321], [4.02, 2.138, 3.573], [6.626, 0.877, 2.905], [1.631, 3.281, 1.593], [0.512, 6.373, 5.473], [5.292, 2.353, 0.771], [9.282, 2.735, 1.051], [0.584, 7.829, 0.732], [5.814, 8.694, 9.539], [3.306, 2.394, 6.609], [7.613, 1.501, 5.842], [8.705, 8.486, 9.393], [5.257, 4.788, 10.165], [0.023, 2.074, 5.968], [2.895, 3.134, 9.697], [6.991, 6.308, 8.141], [0.169, 8.671, 3.712], [8.557, 3.004, 3.769], [1.28, 0.088, 7.829], [4.574, 9.499, 4.171], [9.05, 9.936, 1.693], [8.463, 4.02, 6.702], [3.478, 8.991, 1.256], [4.987, 5.252, 7.225], [10.096, 5.341, 1.57], [7.564, 9.276, 4.495], [9.088, 1.445, 8.517], [7.674, 5.016, 1.601], [2.996, 7.12, 3.707], [9.064, 5.704, 4.34], [2.875, 8.436, 9.311], [0.583, 6.817, 8.407]]}}, "structure_relaxed_by_dft": {"cubic_cell_side_angstrom": 10.491, "positions_angstrom": {"N": [[1.661, 1.313, 6.419], [0.972, 6.22, 1.298], [6.039, 8.429, 4.492], [7.415, 1.86, 4.186], [7.235, 7.621, 9.311], [6.505, 1.137, 1.117], [0.152, 0.629, 8.987], [10.251, 8.683, 2.048], [5.564, 9.335, 7.897], [1.119, 10.22, 3.912], [5.024, 0.586, 3.47], [2.359, 7.201, 8.188], [8.019, 3.307, 2.123], [3.868, 6.924, 5.23], [10.488, 3.689, 1.879], [7.493, 0.668, 8.733], [8.223, 5.093, 8.045], [5.466, 5.823, 8.889], [4.552, 1.566, 7.356], [2.856, 9.999, 8.411], [7.107, 10.342, 5.846], [4.37, 8.39, 10.3], [7.162, 2.775, 6.936], [8.413, 4.283, 4.981], [3.484, 5.857, 2.576], [1.327, 7.419, 4.235], [7.804, 10.014, 2.922], [4.827, 3.131, 2.322], [9.121, 2.787, 9.736], [3.65, 8.602, 2.968], [0.811, 9.524, 6.611], [2.53, 3.319, 7.945], [8.661, 9.015, 7.703], [9.21, 1.252, 6.719], [8.757, 5.859, 2.678], [3.457, 4.679, 10.424], [6.0, 5.253, 1.192], [5.731, 3.245, 9.712], [10.338, 7.068, 6.846], [1.392, 2.72, 10.452], [3.528, 2.764, 4.97], [5.934, 5.484, 3.914], [2.228, 1.808, 2.488], [8.859, 5.218, 0.333], [10.286, 7.749, 9.654], [8.496, 9.662, 0.164], [1.702, 5.355, 6.236], [3.611, 9.927, 5.634], [10.067, 1.052, 1.538], [9.333, 8.832, 4.832], [2.071, 8.495, 0.344], [10.228, 3.527, 6.848], [3.801, 1.787, 0.035], [0.415, 5.138, 8.839], [6.192, 6.24, 6.604], [10.212, 2.18, 4.226]], "Si": [[1.902, 10.228, 5.458], [5.038, 4.942, 2.662], [0.812, 1.082, 0.033], [1.125, 4.306, 7.496], [7.182, 9.897, 7.489], [4.248, 10.322, 7.322], [2.504, 5.287, 1.311], [9.829, 8.647, 6.5], [2.836, 0.721, 1.0], [5.712, 6.733, 5.001], [5.671, 2.891, 7.886], [3.084, 6.306, 6.683], [7.011, 0.048, 10.313], [0.655, 1.217, 3.152], [9.298, 4.553, 9.321], [4.06, 2.132, 3.554], [6.673, 0.882, 2.895], [1.618, 3.285, 1.604], [0.411, 6.25, 5.363], [5.3, 2.34, 0.694], [9.266, 2.758, 1.049], [0.594, 7.813, 0.738], [5.852, 8.72, 9.547], [3.195, 2.382, 6.55], [7.626, 1.462, 5.854], [8.755, 8.469, 9.374], [5.201, 4.857, 10.203], [0.008, 2.079, 5.957], [2.882, 3.135, 9.691], [6.949, 6.307, 8.174], [0.248, 8.683, 3.728], [8.551, 3.062, 3.802], [1.312, 0.088, 7.838], [4.623, 9.498, 4.194], [9.067, 9.89, 1.721], [8.421, 4.024, 6.675], [3.489, 8.99, 1.27], [4.948, 5.161, 7.346], [10.035, 5.348, 1.643], [7.625, 9.208, 4.513], [9.074, 1.424, 8.512], [7.649, 5.016, 1.615], [3.024, 7.124, 3.739], [8.597, 5.993, 4.445], [2.91, 8.425, 9.294], [0.619, 6.806, 8.372]]}}, "run_times": ["melt and quenches on learned NEPs in LAMMPS, and an anneal on PET-MAD-S 1.6, 6 runs (98 to 102 atoms): 5,538 to 5,857 s each on 4 vCPUs (AMD EPYC).", "r²SCAN+rVV10 relaxation in VASP, 6 runs (98 to 102 atoms): 593 to 1,801 s each on 16 vCPUs (AMD EPYC, Intel Xeon).", "r²SCAN response to a field in VASP, 4 runs (98 to 102 atoms): 484 to 948 s each on 16 vCPUs (AMD EPYC, Intel Xeon).", "r²SCAN+rVV10 force constants in VASP, 4 runs (98 to 102 atoms): 417 to 760 s each on 16 vCPUs (AMD EPYC, Intel Xeon).", "r²SCAN+rVV10 elastic constants in VASP, 6 runs (98 to 102 atoms): 549 to 1,210 s each on 16 vCPUs (AMD EPYC, Intel Xeon).", "HSE06 levels in VASP, 4 runs (98 to 102 atoms): 68 to 138 s each on 16 vCPUs (AMD EPYC, Intel Xeon).", "r²SCAN optical spectrum in VASP, 4 runs (98 to 102 atoms): 280 to 615 s each on 16 vCPUs (AMD EPYC, Intel Xeon)."]}